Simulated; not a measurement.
{"material": "amorphous Be₀.₆Mg₀.₄O₀.₇₃N₀.₁₈ on monolayer MoS₂", "family": "amorphous insulators on monolayer channels", "design": {"channel": "MoS2", "host": "Be", "guest": "Mg", "share": 0.4, "nitrogen": 0.2}, "what": "one periodic stack of amorphous Be₀.₆Mg₀.₄O₀.₇₃N₀.₁₈ and monolayer MoS₂, with two interfaces", "formula": "Be51Mg34Mo12H8N16O65S24", "method": "A stack is periodic, with one perfect trigonal prismatic sheet of 12 formula units between the two faces of a film of the insulator. The film was melted and quenched alone by the learned potential PET-MAD, with every mass set to 25 u, and four hydrogens on each face, which extra anions balance (two H₂O in an oxide). Restraints kept it within 21 Å, the anions apart, and each hydrogen on an anion near its face. That potential, with D3's dispersion, laid the sheet on the film and set the stack's height. Then r²SCAN+rVV10 relaxed its atoms for up to about eight steps at Γ, and r²SCAN at one other k-point lined up the sheet and the film's middle by the potentials at their atoms. The insulator's edges are medians over 6 cells of the glass alone, which PET-MAD quenched and r²SCAN relaxed. They are from PBE0 with 1/ε∞ of exact exchange, in one snapshot of PET-MAD's zero-point and 300 K vibrations. The sheet is cut from the 2H crystal, as r²SCAN+rVV10 relaxes that. Its edges are the free sheet's in HSE06, each moved as spin–orbit coupling moves r²SCAN's. The code is our DFT code, but for the crystal, the spin–orbit shifts and the glass's ε∞, which are VASP's.", "check_against_measurements": {"summary": "This method failed its check, against 20 barriers for holes by photoemission on MoS₂ and WS₂ of one or more layers. A change of insulator was 1.31 eV off (root mean square), where 0.5 was allowed and predicting no change gives 1.28. The values were 1.0 eV off, and the worst, one each of TiO₂ and ZnO, 2.5 eV. Three changes of channel on silica were 0.95 eV off, against 0.57. Six conduction edges by internal photoemission were from 0.4 eV too low to 1.4 eV too high. These figures are from before hydrogen was tethered to the anions in the melt. The channel's gap, which the barrier for electrons subtracts, is unchecked, as are the density, the permittivity and the bonds.", "properties": {}}, "caveats": ["The barriers rest on the dipoles of the film's faces, which the potential and the assumed amount of hydrogen set, and the standard errors leave that out. The potential feels no long-range field, and nothing keeps a film unpolarised. So a stack's barriers are for the film's middle, between faces whose own can differ by 2 eV. An insulator that is grown on a sheet may meet it quite differently, and its screening of the sheet's gap isn't included.", "A stack has a gap if r²SCAN gives it over 0.3 eV at its one k-point. The others are averaged in, and the mean is unsound if they are the majority.", "By our own rule, a cell is partly crystallised if its cations' strongest Bragg peak is over half a perfect crystal's. Glassy ones have 0.15 to 0.4 of it, and some lie between.", "The hybrid's gaps of these glasses can miss those of real films by about 2 eV either way. Silica's is 9.9 eV against a measured 8.9 (Afanas'ev and Stesmans, 2000).", "The quick quench leaves defects in some films, such as molecules of water, or silicon with under four anions."], "this_stack": {"electron_barrier_ev": 3.375, "hole_barrier_ev": -0.088, "r2scan_gap_at_one_k_point_ev": 0.216}, "mean_of_all_stacks": {"electron_barrier_ev": 3.146, "hole_barrier_ev": 0.142, "percent_with_a_gap": 62.5}, "partly_crystallised": false, "strongest_bragg_peak_of_the_cations": 0.157, "closest_pair_across_without_hydrogen": {"atoms": "S–Be", "angstrom": 2.9}, "hydrogens_on_no_anion": 0, "quench_ps": 15.0, "structure_from_learned_potential": {"lattice_angstrom": [[11.0, 0.0, 0.0], [-5.5, 9.526, 0.0], [0.0, 0.0, 25.849]], "sites_fractional": [["Mo", 0.194, 0.6808, 0.0687], ["S", 0.8605, 0.3476, 0.0079], ["S", 0.8592, 0.3474, 0.1284], ["Mo", 0.3602, 0.0142, 0.0679], ["S", 0.0278, 0.6811, 0.0093], ["S", 0.0245, 0.6791, 0.1283], ["Mo", 0.1925, 0.1806, 0.0675], ["S", 0.8597, 0.8467, 0.0084], ["S", 0.8595, 0.8471, 0.1288], ["Mo", 0.3591, 0.5128, 0.0682], ["S", 0.0254, 0.1805, 0.0079], ["S", 0.0267, 0.1807, 0.1285], ["Mo", 0.5288, 0.8479, 0.0679], ["S", 0.192, 0.5135, 0.0086], ["S", 0.1928, 0.5135, 0.1288], ["Mo", 0.5262, 0.3474, 0.0677], ["S", 0.1924, 0.0128, 0.0077], ["S", 0.1933, 0.0167, 0.1274], ["Mo", 0.6935, 0.6801, 0.0684], ["S", 0.3591, 0.347, 0.0074], ["S", 0.3591, 0.3462, 0.128], ["Mo", 0.8596, 0.0137, 0.0684], ["S", 0.5267, 0.6794, 0.0084], ["S", 0.5264, 0.6803, 0.1284], ["Mo", 0.6938, 0.1808, 0.0678], ["S", 0.3617, 0.8478, 0.0087], ["S", 0.3643, 0.8483, 0.1275], ["Mo", 0.8589, 0.5131, 0.0681], ["S", 0.5266, 0.1806, 0.0076], ["S", 0.5273, 0.1818, 0.1273], ["Mo", 0.0262, 0.8474, 0.0686], ["S", 0.6933, 0.5144, 0.0078], ["S", 0.6924, 0.5134, 0.1283], ["Mo", 0.0255, 0.3466, 0.0685], ["S", 0.694, 0.0141, 0.0078], ["S", 0.6934, 0.0149, 0.1284], ["N", 0.3127, 0.3571, 0.4899], ["Be", 0.9143, 0.5764, 0.5751], ["O", 0.9757, 0.5664, 0.2666], ["Be", 0.4261, 0.2971, 0.6559], ["N", 0.8439, 0.5694, 0.4073], ["Mg", 0.215, 0.147, 0.3333], ["Be", 0.8294, 0.1996, 0.6536], ["Mg", 0.8531, 0.4168, 0.3588], ["N", 0.2113, 0.8526, 0.2262], ["O", 0.304, 0.5035, 0.3424], ["O", 0.2796, 0.0493, 0.4606], ["O", 0.2303, 0.7264, 0.907], ["O", 0.1164, 0.0863, 0.4], ["O", 0.2296, 0.5752, 0.681], ["Be", 0.824, 0.8684, 0.7956], ["N", 0.1053, 0.1194, 0.5565], ["O", 0.2292, 0.9847, 0.31], ["N", 0.9677, 0.2252, 0.4128], ["Be", 0.8409, 0.8186, 0.6265], ["Be", 0.266, 0.8676, 0.7894], ["Mg", 0.01, 0.2148, 0.7713], ["O", 0.2773, 0.9892, 0.5937], ["Be", 0.8621, 0.2599, 0.556], ["Be", 0.5989, 0.2764, 0.5077], ["Be", 0.0029, 0.4326, 0.2741], ["O", 0.545, 0.807, 0.3871], ["N", 0.3959, 0.5735, 0.7597], ["Be", 0.9719, 0.7112, 0.8276], ["Mg", 0.8059, 0.8613, 0.3139], ["O", 0.3959, 0.9657, 0.3901], ["Mg", 0.582, 0.123, 0.6922], ["O", 0.3951, 0.9429, 0.8349], ["Be", 0.9606, 0.7234, 0.3765], ["Be", 0.0903, 0.6349, 0.8745], ["Be", 0.9789, 0.9798, 0.5316], ["Be", 0.9604, 0.1871, 0.2754], ["N", 0.4992, 0.7667, 0.8824], ["Mg", 0.6681, 0.5849, 0.4406], ["Be", 0.3147, 0.6472, 0.7295], ["Be", 0.0136, 0.7553, 0.6765], ["O", 0.5272, 0.5453, 0.5443], ["N", 0.8916, 0.178, 0.601], ["O", 0.6814, 0.7537, 0.4581], ["Mg", 0.8291, 0.242, 0.4664], ["O", 0.2812, 0.1594, 0.6615], ["Mg", 0.5296, 0.1609, 0.3733], ["Mg", 0.6474, 0.7588, 0.5295], ["Be", 0.1848, 0.4519, 0.8538], ["O", 0.0155, 0.5513, 0.6131], ["O", 0.4202, 0.2622, 0.3622], ["O", 0.1601, 0.5682, 0.4427], ["Be", 0.8768, 0.4878, 0.6528], ["N", 0.9306, 0.6255, 0.8896], ["Mg", 0.0282, 0.6536, 0.4554], ["Be", 0.9745, 0.0825, 0.4034], ["Be", 0.5305, 0.6364, 0.7966], ["Mg", 0.1225, 0.02, 0.6204], ["O", 0.4806, 0.2673, 0.5436], ["Be", 0.2176, 0.2778, 0.541], ["O", 0.1, 0.2514, 0.3118], ["Be", 0.34, 0.6815, 0.9043], ["O", 0.8914, 0.5509, 0.7952], ["Be", 0.825, 0.5665, 0.7438], ["Be", 0.2884, 0.8708, 0.6237], ["O", 0.91, 0.3215, 0.7722], ["O", 0.902, 0.0252, 0.264], ["Be", 0.276, 0.6723, 0.4781], ["O", 0.0752, 0.5004, 0.8464], ["O", 0.3329, 0.7912, 0.7518], ["Be", 0.111, 0.9587, 0.4362], ["O", 0.9027, 0.605, 0.6938], ["Mg", 0.7161, 0.9574, 0.6117], ["O", 0.5962, 0.7811, 0.2913], ["Mg", 0.3781, 0.3517, 0.8389], ["O", 0.4072, 0.9726, 0.667], ["O", 0.3221, 0.8272, 0.4775], ["O", 0.309, 0.5265, 0.8923], ["N", 0.6886, 0.7666, 0.6543], ["O", 0.4734, 0.1037, 0.2485], ["Mg", 0.1243, 0.3738, 0.4634], ["Mg", 0.4897, 0.8889, 0.3279], ["Be", 0.5699, 0.3512, 0.7542], ["Mg", 0.0573, 0.8082, 0.2773], ["Be", 0.2032, 0.422, 0.2986], ["O", 0.1785, 0.2942, 0.7236], ["Be", 0.0544, 0.224, 0.5864], ["O", 0.4662, 0.4496, 0.6578], ["O", 0.8727, 0.7713, 0.8158], ["N", 0.8762, 0.7162, 0.3186], ["Mg", 0.6464, 0.2994, 0.5942], ["O", 0.002, 0.9047, 0.4832], ["O", 0.4163, 0.282, 0.7724], ["O", 0.77, 0.4991, 0.6042], ["O", 0.2876, 0.7419, 0.5975], ["Mg", 0.1327, 0.5096, 0.5667], ["Be", 0.7523, 0.5754, 0.3513], ["Mg", 0.4907, 0.8981, 0.4377], ["O", 0.5985, 0.5436, 0.3672], ["O", 0.4329, 0.2264, 0.8699], ["Be", 0.2783, 0.9141, 0.4378], ["O", 0.7171, 0.0576, 0.6806], ["O", 0.1594, 0.4812, 0.2542], ["O", 0.1936, 0.3411, 0.8188], ["O", 0.825, 0.9554, 0.3817], ["Be", 0.2473, 0.8822, 0.3548], ["Mg", 0.4816, 0.8296, 0.8075], ["O", 0.9803, 0.3631, 0.5165], ["O", 0.8827, 0.2688, 0.2663], ["O", 0.6322, 0.0894, 0.331], ["Mg", 0.4952, 0.6345, 0.3481], ["O", 0.65, 0.7907, 0.7807], ["O", 0.9487, 0.6544, 0.5238], ["Be", 0.2653, 0.4108, 0.764], ["Mg", 0.7598, 0.0978, 0.3844], ["Be", 0.7904, 0.3023, 0.7379], ["Mg", 0.682, 0.2267, 0.2746], ["N", 0.2114, 0.3843, 0.5828], ["Mg", 0.3091, 0.2295, 0.4319], ["O", 0.6172, 0.3983, 0.4695], ["O", 0.1669, 0.7849, 0.6715], ["O", 0.34, 0.6297, 0.5225], ["O", 0.5421, 0.5504, 0.8458], ["Be", 0.2684, 0.8441, 0.8682], ["Be", 0.1716, 0.6515, 0.6468], ["Be", 0.2967, 0.8863, 0.7102], ["N", 0.6958, 0.2108, 0.5326], ["Be", 0.6393, 0.0409, 0.5185], ["Be", 0.3734, 0.0872, 0.6408], ["Be", 0.9201, 0.7788, 0.5219], ["Be", 0.4, 0.7727, 0.557], ["Be", 0.3128, 0.9879, 0.2595], ["O", 0.5693, 0.8934, 0.5512], ["Mg", 0.2877, 0.0914, 0.5328], ["Mg", 0.4409, 0.1278, 0.806], ["O", 0.6778, 0.0308, 0.4598], ["O", 0.1379, 0.7827, 0.8297], ["Be", 0.5547, 0.396, 0.3408], ["O", 0.2769, 0.9882, 0.7534], ["O", 0.7255, 0.2821, 0.4114], ["N", 0.1174, 0.8207, 0.4019], ["Be", 0.3552, 0.4943, 0.5375], ["O", 0.8972, 0.0112, 0.7681], ["O", 0.6295, 0.2446, 0.7556], ["Be", 0.7348, 0.4171, 0.4329], ["O", 0.9786, 0.8644, 0.6574], ["Be", 0.8404, 0.5599, 0.2848], ["Be", 0.9612, 0.4559, 0.8037], ["Be", 0.0366, 0.3046, 0.3603], ["Mg", 0.5648, 0.606, 0.7074], ["Mg", 0.2018, 0.599, 0.3672], ["Mg", 0.7288, 0.5778, 0.8291], ["O", 0.5218, 0.2322, 0.6496], ["Mg", 0.6288, 0.5709, 0.6106], ["Mg", 0.7472, 0.914, 0.715], ["Mg", 0.2629, 0.4203, 0.6601], ["Mg", 0.2429, 0.1486, 0.7342], ["Be", 0.4711, 0.6102, 0.8816], ["O", 0.0283, 0.4345, 0.3422], ["Be", 0.4728, 0.3951, 0.5158], ["N", 0.7009, 0.4184, 0.3109], ["O", 0.8103, 0.3246, 0.6756], ["O", 0.6644, 0.5149, 0.7521], ["O", 0.2777, 0.7667, 0.322], ["Mg", 0.1939, 0.6709, 0.2522], ["N", 0.8477, 0.8416, 0.5627], ["Be", 0.6914, 0.8491, 0.4155], ["H", 0.206, 0.8581, 0.1876], ["H", 0.8567, 0.0004, 0.2307], ["H", 0.5822, 0.7551, 0.2554], ["H", 0.4771, 0.1055, 0.211], ["H", 0.5804, 0.8519, 0.899], ["H", 0.4397, 0.2027, 0.9051], ["H", 0.8686, 0.5245, 0.9011], ["H", 0.9385, 0.6851, 0.9207]]}, "structure_after_r2scan": {"lattice_angstrom": [[11.0, 0.0, 0.0], [-5.5, 9.526, 0.0], [0.0, 0.0, 25.849]], "sites_fractional": [["Mo", 0.2405, 0.7205, 0.0683], ["S", 0.9074, 0.3857, 0.0071], ["S", 0.9064, 0.3866, 0.1286], ["Mo", 0.4071, 0.0531, 0.0681], ["S", 0.0738, 0.7204, 0.0081], ["S", 0.0686, 0.715, 0.1273], ["Mo", 0.2402, 0.2207, 0.0681], ["S", 0.9067, 0.8863, 0.008], ["S", 0.9074, 0.8865, 0.1292], ["Mo", 0.4068, 0.5535, 0.0689], ["S", 0.0734, 0.2205, 0.0079], ["S", 0.0738, 0.2206, 0.129], ["Mo", 0.5743, 0.8868, 0.0681], ["S", 0.2408, 0.5543, 0.0088], ["S", 0.2402, 0.5544, 0.1291], ["Mo", 0.5727, 0.3868, 0.0682], ["S", 0.24, 0.0531, 0.0077], ["S", 0.2405, 0.0547, 0.1283], ["Mo", 0.7405, 0.7198, 0.0687], ["S", 0.4064, 0.3875, 0.0077], ["S", 0.4065, 0.3863, 0.129], ["Mo", 0.9074, 0.0534, 0.0685], ["S", 0.574, 0.7192, 0.0084], ["S", 0.5741, 0.7205, 0.1292], ["Mo", 0.7411, 0.2198, 0.0679], ["S", 0.4076, 0.8869, 0.0077], ["S", 0.4086, 0.887, 0.1285], ["Mo", 0.905, 0.5513, 0.0673], ["S", 0.5735, 0.2201, 0.0077], ["S", 0.5748, 0.2206, 0.128], ["Mo", 0.0731, 0.8863, 0.0684], ["S", 0.738, 0.553, 0.0076], ["S", 0.7401, 0.5524, 0.1287], ["Mo", 0.0735, 0.3871, 0.0686], ["S", 0.741, 0.0529, 0.0077], ["S", 0.7406, 0.0535, 0.1288], ["N", 0.3023, 0.3529, 0.4888], ["Be", 0.9034, 0.568, 0.5755], ["O", 0.9715, 0.5681, 0.2625], ["Be", 0.4154, 0.2876, 0.6571], ["N", 0.8332, 0.5633, 0.4072], ["Mg", 0.2061, 0.1427, 0.3326], ["Be", 0.8219, 0.1912, 0.6538], ["Mg", 0.8432, 0.4096, 0.3599], ["N", 0.2143, 0.8523, 0.225], ["O", 0.2918, 0.4989, 0.3403], ["O", 0.2692, 0.0428, 0.46], ["O", 0.2248, 0.7175, 0.9096], ["O", 0.1064, 0.0815, 0.3991], ["O", 0.2168, 0.5631, 0.682], ["Be", 0.8168, 0.8571, 0.7965], ["N", 0.098, 0.1109, 0.5561], ["O", 0.2224, 0.9812, 0.309], ["N", 0.9561, 0.2209, 0.4105], ["Be", 0.8308, 0.8082, 0.6265], ["Be", 0.2563, 0.8553, 0.7908], ["Mg", 0.0012, 0.2048, 0.7723], ["O", 0.2682, 0.9802, 0.5944], ["Be", 0.8513, 0.2508, 0.5555], ["Be", 0.5855, 0.267, 0.5064], ["Be", 0.9932, 0.4303, 0.271], ["O", 0.5348, 0.8012, 0.3862], ["N", 0.3862, 0.5661, 0.7624], ["Be", 0.9647, 0.7002, 0.8286], ["Mg", 0.7969, 0.8541, 0.3133], ["O", 0.3862, 0.9584, 0.3894], ["Mg", 0.5756, 0.1151, 0.6913], ["O", 0.3881, 0.93, 0.8355], ["Be", 0.9508, 0.7181, 0.3763], ["Be", 0.0845, 0.6258, 0.8762], ["Be", 0.9697, 0.9715, 0.5314], ["Be", 0.948, 0.183, 0.2733], ["N", 0.4906, 0.7534, 0.884], ["Mg", 0.6564, 0.5779, 0.439], ["Be", 0.3021, 0.635, 0.7302], ["Be", 0.0027, 0.7453, 0.6771], ["O", 0.5165, 0.5373, 0.5443], ["N", 0.8819, 0.1695, 0.6006], ["O", 0.6675, 0.7453, 0.4571], ["Mg", 0.8179, 0.2345, 0.4659], ["O", 0.2708, 0.149, 0.6631], ["Mg", 0.519, 0.1544, 0.3736], ["Mg", 0.6372, 0.7507, 0.5285], ["Be", 0.1764, 0.4404, 0.8552], ["O", 0.0044, 0.5425, 0.6135], ["O", 0.4121, 0.2569, 0.3608], ["O", 0.1488, 0.5614, 0.4418], ["Be", 0.8658, 0.4775, 0.6533], ["N", 0.9229, 0.6111, 0.8921], ["Mg", 0.0188, 0.6492, 0.4557], ["Be", 0.9639, 0.0773, 0.402], ["Be", 0.5239, 0.6237, 0.7978], ["Mg", 0.1126, 0.0121, 0.6207], ["O", 0.469, 0.2591, 0.5428], ["Be", 0.2074, 0.2703, 0.5401], ["O", 0.0877, 0.2464, 0.3094], ["Be", 0.332, 0.6697, 0.9059], ["O", 0.8847, 0.5418, 0.7963], ["Be", 0.816, 0.5569, 0.7451], ["Be", 0.278, 0.8611, 0.6246], ["O", 0.9006, 0.3109, 0.7741], ["O", 0.8843, 0.0201, 0.2631], ["Be", 0.264, 0.6648, 0.4779], ["O", 0.0691, 0.4915, 0.8478], ["O", 0.3189, 0.7784, 0.7525], ["Be", 0.0998, 0.9528, 0.4356], ["O", 0.8915, 0.5951, 0.6946], ["Mg", 0.7107, 0.9488, 0.6112], ["O", 0.5855, 0.7746, 0.2904], ["Mg", 0.3681, 0.338, 0.8398], ["O", 0.3967, 0.9639, 0.6688], ["O", 0.3086, 0.8194, 0.4767], ["O", 0.2998, 0.5137, 0.8946], ["N", 0.6793, 0.7563, 0.6549], ["O", 0.4655, 0.11, 0.2471], ["Mg", 0.114, 0.3672, 0.4626], ["Mg", 0.4795, 0.8827, 0.3278], ["Be", 0.5606, 0.3404, 0.7552], ["Mg", 0.0545, 0.7986, 0.2774], ["Be", 0.1915, 0.417, 0.2964], ["O", 0.1695, 0.2857, 0.7247], ["Be", 0.0441, 0.2151, 0.5854], ["O", 0.455, 0.44, 0.6591], ["O", 0.8661, 0.7614, 0.8185], ["N", 0.8699, 0.7109, 0.3176], ["Mg", 0.6329, 0.291, 0.5929], ["O", 0.9903, 0.896, 0.4824], ["O", 0.4066, 0.2699, 0.7734], ["O", 0.7586, 0.4899, 0.6044], ["O", 0.2781, 0.7326, 0.5986], ["Mg", 0.1213, 0.5004, 0.5666], ["Be", 0.7443, 0.5698, 0.3499], ["Mg", 0.4783, 0.8881, 0.4378], ["O", 0.59, 0.5383, 0.3651], ["O", 0.4194, 0.2095, 0.8707], ["Be", 0.267, 0.9073, 0.4371], ["O", 0.7108, 0.0487, 0.6812], ["O", 0.1503, 0.4755, 0.2506], ["O", 0.1847, 0.3295, 0.8203], ["O", 0.8149, 0.9485, 0.381], ["Be", 0.2388, 0.8779, 0.3543], ["Mg", 0.4671, 0.8088, 0.8068], ["O", 0.9693, 0.3546, 0.5159], ["O", 0.8727, 0.2667, 0.2623], ["O", 0.6212, 0.0841, 0.3296], ["Mg", 0.4841, 0.6276, 0.3476], ["O", 0.644, 0.778, 0.7817], ["O", 0.9391, 0.6475, 0.5243], ["Be", 0.2558, 0.4017, 0.7653], ["Mg", 0.7482, 0.0904, 0.3833], ["Be", 0.7818, 0.2914, 0.7389], ["Mg", 0.6741, 0.2255, 0.2745], ["N", 0.2011, 0.3758, 0.5822], ["Mg", 0.2996, 0.2236, 0.4318], ["O", 0.602, 0.3903, 0.4685], ["O", 0.1561, 0.7749, 0.6723], ["O", 0.3293, 0.623, 0.5221], ["O", 0.5328, 0.5366, 0.8474], ["Be", 0.263, 0.8335, 0.8696], ["Be", 0.1609, 0.641, 0.6476], ["Be", 0.2845, 0.8752, 0.7113], ["N", 0.6838, 0.2024, 0.5316], ["Be", 0.6287, 0.0324, 0.5182], ["Be", 0.3629, 0.0776, 0.6419], ["Be", 0.9096, 0.7715, 0.5219], ["Be", 0.3905, 0.7635, 0.5579], ["Be", 0.3091, 0.9887, 0.2595], ["O", 0.5587, 0.885, 0.5512], ["Mg", 0.2771, 0.0811, 0.5329], ["Mg", 0.4322, 0.1145, 0.8057], ["O", 0.6667, 0.0212, 0.459], ["O", 0.1305, 0.7711, 0.8323], ["Be", 0.5464, 0.3911, 0.3394], ["O", 0.2641, 0.9756, 0.7554], ["O", 0.7122, 0.2747, 0.4115], ["N", 0.1082, 0.8154, 0.4009], ["Be", 0.3446, 0.487, 0.5365], ["O", 0.8923, 0.0004, 0.7691], ["O", 0.6203, 0.2333, 0.7563], ["Be", 0.7239, 0.411, 0.4334], ["O", 0.9687, 0.8549, 0.6573], ["Be", 0.8359, 0.5573, 0.284], ["Be", 0.9543, 0.4467, 0.8049], ["Be", 0.0263, 0.301, 0.3581], ["Mg", 0.5548, 0.5978, 0.7082], ["Mg", 0.1901, 0.5942, 0.3666], ["Mg", 0.7211, 0.5675, 0.8308], ["O", 0.5117, 0.2231, 0.6495], ["Mg", 0.6164, 0.5614, 0.6108], ["Mg", 0.7421, 0.9053, 0.7155], ["Mg", 0.2499, 0.4089, 0.6597], ["Mg", 0.2307, 0.1368, 0.7356], ["Be", 0.4614, 0.597, 0.882], ["O", 0.0181, 0.4316, 0.3389], ["Be", 0.4632, 0.3883, 0.5147], ["N", 0.6961, 0.4153, 0.3101], ["O", 0.8018, 0.3152, 0.6768], ["O", 0.6551, 0.504, 0.7542], ["O", 0.2661, 0.7614, 0.3206], ["Mg", 0.1906, 0.6669, 0.2507], ["N", 0.8366, 0.8343, 0.5627], ["Be", 0.6814, 0.8447, 0.4154], ["H", 0.2145, 0.8662, 0.1867], ["H", 0.8251, 0.9947, 0.2329], ["H", 0.5696, 0.7459, 0.2547], ["H", 0.4704, 0.1114, 0.2097], ["H", 0.5746, 0.8431, 0.8965], ["H", 0.4221, 0.1803, 0.9053], ["H", 0.8614, 0.5094, 0.9033], ["H", 0.9271, 0.6702, 0.9229]]}, "definitions": "The barrier for holes is the channel's valence edge less the insulator's, and that for electrons is the insulator's conduction edge less the channel's. By our own rule, the glass's valence edge passes over one filled level for every 20 anions, which in oxides usually puts it 0.2 to 0.7 eV under the highest, and with nitrogen can put it further. Its conduction edge passes over up to as many empty levels that are spread over fewer than ten atoms.", "run_times": ["r²SCAN and HSE06 on the channel in our DFT code, 2 runs (3 to 12 atoms): 8 to 30 s each on 16 vCPUs (AMD EPYC, Intel Xeon).", "melt, quench and vibrations of the glass with PET-MAD, 6 runs (147 atoms): 3,149 to 3,360 s each on 4 vCPUs (AMD EPYC).", "r²SCAN relaxation of the glass in our DFT code, 6 runs (147 atoms): 102 to 812 s each on 16 vCPUs (AMD EPYC, Intel Xeon).", "levels of the glass in our DFT code, once with HSE06 and twice with dielectric-dependent PBE0, 6 runs (147 atoms): 258 to 689 s each on 16 vCPUs (AMD EPYC, Intel Xeon).", "melt and quench of the film with PET-MAD, 16 runs (174 atoms): 2,611 to 4,003 s each on 4 vCPUs (AMD EPYC).", "relaxation of the sheet on the film with PET-MAD and D3, 16 runs (210 atoms): 623 to 987 s each on 4 vCPUs (AMD EPYC).", "r²SCAN+rVV10 relaxation of the stack in our DFT code, 16 runs (210 atoms): 82 to 425 s each on 16 vCPUs (AMD EPYC, Intel Xeon)."]}